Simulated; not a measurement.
{"formula": "Y6C2NS3", "space_group": "C2/m", "property": "plasma frequency and Fermi velocity", "method": {"name": "r²SCAN", "program": "The DFT code and BoltzTraP2 26.3.1", "known_error": "In our tests on 28 metals, its plasma frequencies missed the measured ones by 13% in the median and were mostly too high, most of all in the magnets Fe and FeSn, at 1.7 and 2.6 times the measured."}, "notes": ["BoltzTraP2 interpolated the bands from 262 irreducible k-points. The sums over the Fermi surface are at 300 K, without spin–orbit coupling. The plasma frequency is Drude's, unscreened. All electrons are taken to have one mean free path λ, which isn't calculated. Correlations that make electrons heavier are left out."], "structure": {"cell": {"a": 16.493, "b": 3.69, "c": 7.602, "beta": 105.81}, "sites": [["Y", "4i", 0.1583, 0, 0.1044], ["Y", "4i", 0.1746, 0, 0.5623], ["Y", "4i", 0.4906, 0, 0.7711], ["C", "4i", 0.3359, 0, 0.6712], ["N", "2a", 0, 0, 0], ["S", "2c", 0, 0, 0.5], ["S", "4i", 0.3341, 0, 0.1663]], "relaxed_in": "r²SCAN", "starting_structure": "a calculated one from the Alexandria database"}, "values": {"plasma_frequency_eV": 3.36, "rms_fermi_velocity_1e5_m_per_s": 7.05, "resistivity_times_mean_free_path_1e-16_ohm_m2": 31.6, "lowest_plasma_frequency_eV": 2.96, "highest_plasma_frequency_eV": 3.68, "resistivity_times_mean_free_path_along_best_axis_1e-16_ohm_m2": 27.2, "resistivity_times_mean_free_path_along_worst_axis_1e-16_ohm_m2": 39.1}, "ground_state": {"method": "r²SCAN", "program": "dft", "energy_above_hull_meV_per_atom": 5, "magnetic_order": "none"}, "notes_on_the_results": {"notes": ["The plasma frequency is 3.68 eV along b, 3.40 at 17° from the normal to the ab plane and 2.96 at 17° from a, with a root mean square of 3.36. On their own k-mesh, these sums have 0.16 states per eV and atom at the Fermi level.", "The resistivity times λ is 27.2 × 10⁻¹⁶ Ω m² along b, 30.7 at 14° from the normal to the ab plane and 39.1 at 14° from a, with a harmonic mean of 31.6."]}, "run_times": {"this_property": ["r²SCAN single point with band energies, 3 runs (12 atoms, 225 k-points): from 10 s (bands at 262 k-points) to 15 s (bands at 320 k-points) on 16 vCPUs (AMD EPYC), summing to 36 s.", "BoltzTraP2, band interpolation and Boltzmann transport, 2 runs (12 atoms, 2 bands): 4 s (112 irreducible k-points) and 4 s (262 irreducible k-points) on 4 vCPUs (AMD EPYC).", "Together these used 10 vCPU-minutes."]}}